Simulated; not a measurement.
{"formula": "Mg6ZnIn5", "space_group": "P2/m", "property": "electric field gradients and quadrupole couplings", "method": {"name": "r²SCAN", "program": "dft", "known_error": "In our tests on 74 crystals, 83 quadrupole couplings of various elements lay typically 10% from the measured ones, and within 25% four times in five, though small ones can be far off."}, "notes": ["The gradients are for atoms at rest. Vzz is the tensor's principal value of largest size. A coupling is the size of eQVzz/h, for the isotope's tabulated quadrupole moment Q (Stone, IAEA, INDC(NDS)-0833, 2021). A site's number counts its element's sites in the structure's order.", "Spin–orbit coupling is left out, which can move the gradients at and beside In. In our tests it moved some heavy elements' by next to nothing, and Bi's in Bi₂Se₃ by over half."], "caution": "Some of these results are doubtful; see the notes after them.", "values": {"sites": {"Mg1": {"Vzz_1e21_V_per_m2": 0.14, "asymmetry": 0.17, "isotope": "25Mg", "quadrupole_coupling_size_MHz": 0.653, "highest_NQR_line_MHz": 0.195}, "Mg2": {"Vzz_1e21_V_per_m2": 0.12, "asymmetry": 0.46, "isotope": "25Mg", "quadrupole_coupling_size_MHz": 0.593, "highest_NQR_line_MHz": 0.171}, "Zn": {"Vzz_1e21_V_per_m2": null}, "In1": {"Vzz_1e21_V_per_m2": -4.98, "asymmetry": 0.4, "Vzz_axis": "at 42° to its shortest bond (to Mg)", "isotope": "115In", "quadrupole_coupling_size_MHz": 92.9, "highest_NQR_line_MHz": 15.3}, "In2": {"Vzz_1e21_V_per_m2": -4.53, "asymmetry": 0.14, "Vzz_axis": "at 46° to its shortest bond (to Mg)", "isotope": "115In", "quadrupole_coupling_size_MHz": 84.6, "highest_NQR_line_MHz": 14.1}, "In3": {"Vzz_1e21_V_per_m2": -3.28, "asymmetry": 0.04, "Vzz_axis": "at 46° to its shortest bond (to Mg)", "isotope": "115In", "quadrupole_coupling_size_MHz": 61.2, "highest_NQR_line_MHz": 10.2}}}, "structure": {"cell": {"a": 5.372, "b": 6.355, "c": 7.682, "beta": 92.36}, "sites": [["Mg", "2i", 0, 0.2445, 0], ["Mg", "4o", 0.3377, 0.2456, 0.6747], ["Zn", "1d", 0.5, 0, 0], ["In", "1e", 0.5, 0.5, 0], ["In", "2m", 0.1703, 0, 0.3289], ["In", "2n", 0.1668, 0.5, 0.3374]], "relaxed_in": "r²SCAN", "starting_structure": "a calculated one from the Alexandria database"}, "ground_state": {"method": "r²SCAN", "program": "dft", "energy_above_hull_meV_per_atom": 27, "magnetic_order": "none"}, "notes_on_the_results": {"notes": ["In 10²¹ V/m², Vzz comes out as −0.51 (asymmetry 0.12) at Zn. That isn't given as a value, since it changes much with the k-points.", "At In1, a coarser mesh of k-points changes the gradient by 8%.", "At In2, a coarser mesh of k-points changes the gradient by 9%.", "At In3, a coarser mesh of k-points changes the gradient by 14%.", "By Löwdin's projections, In1's p orbital along the axis of Vzz holds 1.17 electrons, and the two across it 0.99 each on average; In2's p orbital along the axis of Vzz holds 1.18 electrons, and the two across it 0.91 each on average; In3's p orbital along the axis of Vzz holds 1.13 electrons, and the two across it 0.84 each on average. These counts move charge from anions to cations, so they compare only between sites with like neighbours, and to about 0.03 electron. In our tests such counts followed large changes of a gradient, but not always those of about 10%.", "At Mg1 and Mg2, a coarser mesh of k-points may change the gradient by up to a quarter, or by 0.04 × 10²¹ V/m² where it is small."]}, "run_times": {"this_property": ["r²SCAN single point with electric field gradients, 2 runs (12 atoms): 14 s (350 k-points) and 25 s (700 k-points) on 16 vCPUs.", "r²SCAN single point (12 atoms, 336 k-points): 17 s on 16 vCPUs (AMD EPYC).", "Together these used 15 vCPU-minutes."]}}